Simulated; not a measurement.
{"formula": "Ag2CuTaTe4", "space_group": "P-42m", "property": "phonon spectrum", "method": {"name": "harmonic phonons by finite displacements in r²SCAN+rVV10", "program": "The DFT code for the forces and phonopy 4.13 for the interpolation, with our own scripts for the force constants and sums", "known_error": "In our tests of r²SCAN on insulators without moments, the highest optical frequency at Γ, without any longitudinal shift, was typically 1.3% from the measured one (91 crystals) and the entropy at 298 K 1.2% (62), with nine in ten within about 6 and 4%, but one soft polar mode was 30% too low."}, "notes": ["The force constants are from frozen waves at 6 distinct wavevectors, on a superlattice that is at least 11 Å across.", "The LO–TO splitting is from Born charges and ε∞ found by perturbation theory with r²SCAN.", "The optical frequencies at Γ are without the shift of the longitudinal modes.", "The sums over the modes are given whether or not the crystal survives to each temperature, and leave out anharmonicity and thermal expansion.", "An instability between the calculated wavevectors could be missed, as could a weak one to a uniform strain.", "The Debye temperature is that of a Debye spectrum with the same mean frequency, and can lie far from the usual one, which rests on the sound waves.", "The dispersion's lines are in the reciprocal axes of the conventional cell, and run from Γ up to the wave that doubles the primitive cell. A point with * is interpolated, which is least sure for the lowest branches, and can make a real mode imaginary. At ζ = 0 the longitudinal modes have their shift for that direction.", "The values leave out spin–orbit coupling.", "The remaining notes are on the crystal's structure and ground state.", "r²SCAN+rVV10 puts Cu's and Ag's filled d levels too high, so such a compound's gap is typically 0.6 to 1.1 eV too narrow, and can close."], "values": {"has_imaginary_modes": false, "highest_frequency_cm-1": 212, "optical_frequencies_at_gamma_cm-1": [38, 47, 47, 80, 80, 88, 113, 118, 118, 135, 136, 147, 149, 149, 169, 169, 176, 176, 210, 210, 210], "highest_longitudinal_frequency_at_gamma_cm-1": 212, "frequencies_at_zone_boundary_cm-1": {"X": [20, 22, 38, 48, 50, 54, 79, 81, 90, 107, 110, 119, 133, 139, 144, 147, 151, 168, 174, 175, 176, 208, 210, 210], "M": [21, 36, 50, 50, 54, 54, 66, 91, 92, 108, 108, 109, 141, 141, 143, 143, 153, 167, 174, 174, 175, 209, 209, 212], "Z": [24, 24, 48, 49, 49, 54, 80, 80, 92, 102, 114, 114, 128, 142, 149, 149, 151, 154, 178, 178, 186, 207, 208, 208], "R": [26, 39, 43, 44, 53, 59, 67, 82, 98, 101, 107, 118, 138, 139, 143, 148, 152, 162, 177, 178, 186, 207, 209, 210], "A": [27, 28, 28, 53, 58, 58, 62, 68, 102, 112, 112, 114, 143, 143, 144, 145, 150, 165, 177, 177, 186, 210, 212, 212]}, "dispersion_cm-1": {"(ζ, 0, 0)": {"ζ = 0": [0, 0, 0, 38, 47, 47, 80, 81, 88, 113, 118, 118, 135, 136, 147, 149, 149, 169, 169, 176, 176, 210, 210, 211], "ζ = 1/8*": [7, 9, 17, 38, 47, 48, 80, 82, 89, 113, 116, 118, 135, 136, 146, 149, 149, 169, 170, 176, 176, 209, 210, 211], "ζ = 1/4*": [13, 16, 33, 38, 48, 50, 79, 82, 89, 112, 112, 118, 134, 137, 145, 148, 150, 168, 170, 176, 176, 209, 210, 211], "ζ = 3/8*": [18, 21, 38, 44, 49, 53, 79, 82, 89, 109, 111, 119, 133, 139, 144, 147, 151, 168, 172, 176, 176, 209, 210, 210], "ζ = 1/2": [20, 22, 38, 48, 50, 54, 79, 81, 90, 107, 110, 119, 133, 139, 144, 147, 151, 168, 174, 175, 176, 208, 210, 210]}, "(ζ, ζ, 0)": {"ζ = 0": [0, 0, 0, 38, 47, 47, 80, 81, 88, 113, 118, 118, 135, 136, 147, 149, 149, 169, 169, 176, 176, 210, 210, 211], "ζ = 1/8*": [13, 14, 22, 38, 48, 49, 79, 82, 89, 112, 115, 117, 136, 136, 146, 148, 150, 168, 170, 176, 177, 209, 210, 211], "ζ = 1/4*": [25, 25, 38, 39, 50, 52, 77, 85, 90, 111, 111, 115, 136, 138, 145, 147, 151, 168, 171, 176, 177, 209, 209, 211], "ζ = 3/8*": [25, 33, 45, 47, 52, 53, 71, 89, 92, 108, 109, 111, 139, 140, 144, 145, 152, 168, 173, 175, 176, 209, 209, 211], "ζ = 1/2": [21, 36, 50, 50, 54, 54, 66, 91, 92, 108, 108, 109, 141, 141, 143, 143, 153, 167, 174, 174, 175, 209, 209, 212]}, "(0, 0, ζ)": {"ζ = 0": [0, 0, 0, 38, 47, 47, 80, 80, 90, 113, 118, 118, 135, 136, 147, 149, 149, 169, 169, 176, 176, 210, 210, 212], "ζ = 1/8*": [9, 9, 19, 40, 48, 48, 80, 80, 90, 111, 117, 117, 133, 137, 148, 149, 149, 164, 174, 177, 177, 209, 209, 211], "ζ = 1/4*": [17, 17, 36, 43, 48, 48, 80, 80, 92, 107, 116, 116, 131, 139, 149, 149, 149, 159, 177, 177, 180, 209, 209, 210], "ζ = 3/8*": [23, 23, 47, 49, 49, 49, 80, 80, 92, 103, 115, 115, 129, 141, 149, 149, 150, 156, 177, 177, 184, 208, 208, 208], "ζ = 1/2": [24, 24, 48, 49, 49, 54, 80, 80, 92, 102, 114, 114, 128, 142, 149, 149, 151, 154, 178, 178, 186, 207, 208, 208]}}, "density_of_states": {"bin_width_cm-1": 20, "percent_of_modes": [1, 11, 13, 6, 6, 13, 6, 15, 14, 2, 12]}, "mean_frequency_cm-1": 119, "mean_frequency_by_element_cm-1": {"Ag": 97, "Cu": 144, "Ta": 139, "Te": 120}, "debye_temperature_of_the_mean_frequency_K": 229, "widest_gap_cm-1": 21, "branch_groups": [{"branches": 12, "range_cm-1": [0, 119], "kinetic_energy_percent": {"Te": 45, "Ag": 34, "Ta": 13}}, {"branches": 9, "range_cm-1": [128, 186], "kinetic_energy_percent": {"Te": 59, "Ag": 20, "Cu": 18}}, {"branches": 3, "range_cm-1": [207, 212], "kinetic_energy_percent": {"Te": 45, "Ta": 41, "Cu": 12}}], "zero_point_energy_meV_per_atom": 22.2, "vibrational_free_energy_meV_per_atom": {"50 K": 21, "100 K": 13, "200 K": -15, "298 K": -54, "600 K": -219, "1000 K": -498}, "vibrational_entropy_J_per_K_mol_atoms": {"50 K": 8.3, "100 K": 19.0, "200 K": 33.8, "298 K": 43.3, "600 K": 60.4, "1000 K": 73.1}, "isochoric_heat_capacity_J_per_K_mol_atoms": {"50 K": 11.4, "100 K": 19.1, "200 K": 23.2, "298 K": 24.1, "600 K": 24.7, "1000 K": 24.9}, "isochoric_specific_heat_at_298_K_J_per_g_K": 0.199, "mean_on_site_force_constant_N_per_m": {"Ag": 73, "Cu": 89, "Ta": 255, "Te": 133}, "rms_displacement_along_one_axis_at_298_K_Å": {"Ag": 0.15, "Cu": 0.135, "Ta": 0.102, "Te": 0.126}, "rms_displacement_along_one_axis_at_0_K_Å": {"Ag": 0.048, "Cu": 0.05, "Ta": 0.033, "Te": 0.041}, "rms_displacement_by_axis_at_298_K_Å": {"Ag": {"c": 0.158, "perpendicular to c": 0.146}, "Cu": {"c": 0.115, "perpendicular to c": 0.144}, "Ta": {"c": 0.099, "perpendicular to c": 0.103}, "Te": {"c": 0.123, "perpendicular to c": 0.127}}}, "structure": {"cell": {"a": 6.309, "c": 5.967}, "sites": [["Ag", "2e", 0.5, 0, 0], ["Cu", "1b", 0.5, 0.5, 0.5], ["Ta", "1d", 0.5, 0.5, 0], ["Te", "4n", 0.2587, 0.2587, 0.2683]], "relaxed_in": "r²SCAN+rVV10", "starting_structure": "a calculated one, made by putting other elements into a structure from the Materials Project or the Crystallography Open Database and relaxing it with the learned potential PET-OMat"}, "ground_state": {"method": "r²SCAN+rVV10", "program": "dft", "energy_above_hull_meV_per_atom": 0, "magnetic_order": "none"}, "notes_on_the_results": {"notes": ["The zone's boundary is listed only where a wave doubles the cell. The softest mode there has 55% of its kinetic energy on Te, 19% on Ta, 15% on Ag and 12% on Cu, and moves the atoms mostly perpendicular to c. Cu moves furthest."]}, "run_times": {"this_property": ["r²SCAN+rVV10 single point (8 atoms, 128 k-points): 18 s on 4 vCPUs (AMD EPYC).", "r²SCAN+rVV10 single point, 37 runs: from 9 s (8 atoms, 128 k-points) to 32 s (16 atoms, 64 k-points) on 16 vCPUs (AMD EPYC), summing to 13 min.", "r²SCAN DFPT permittivity and Born charges with their ground state (8 atoms, 54 k-points, further k-points of its own for the field's response): 50 s on 4 vCPUs (AMD EPYC).", "phonopy, phonon spectrum and thermal properties from given force constants (8 atoms): 2 s on 4 vCPUs (Intel Xeon).", "phonopy, phonon density of states from given force constants (8 atoms): 1 s on 4 vCPUs (Intel Xeon).", "phonopy, phonon dispersion from given force constants (8 atoms): 1 s on 4 vCPUs (Intel Xeon).", "Together these used 3.6 vCPU-hours."]}}